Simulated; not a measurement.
{"formula": "Ni8GeSi7", "space_group": "P-1", "property": "electric field gradients and quadrupole couplings", "method": {"name": "r²SCAN", "program": "our DFT code", "known_error": "In our tests on 74 crystals, 83 quadrupole couplings of various elements lay typically 10% from the measured ones, and within 25% four times in five, though small ones can be far off."}, "notes": ["The gradients are for atoms at rest. Vzz is the tensor's principal value of largest size. A coupling is the size of eQVzz/h, for the isotope's tabulated quadrupole moment Q (Stone, IAEA, INDC(NDS)-0833, 2021). A site's number counts its element's sites in the structure's order."], "caution": "Some of these results are doubtful; see the notes after them.", "values": {"sites": {"Ni1": {"Vzz_1e21_V_per_m2": -1.59, "asymmetry": 0.49, "isotope": "61Ni", "quadrupole_coupling_size_MHz": 6.21, "highest_NQR_line_MHz": 3.23}, "Ni2": {"Vzz_1e21_V_per_m2": -1.02, "asymmetry": 0.37, "isotope": "61Ni", "quadrupole_coupling_size_MHz": 4.01, "highest_NQR_line_MHz": 2.05}, "Ni3": {"Vzz_1e21_V_per_m2": -1.29, "asymmetry": 0.27, "isotope": "61Ni", "quadrupole_coupling_size_MHz": 5.05, "highest_NQR_line_MHz": 2.56}, "Ni4": {"Vzz_1e21_V_per_m2": -1.29, "asymmetry": 0.3, "isotope": "61Ni", "quadrupole_coupling_size_MHz": 5.06, "highest_NQR_line_MHz": 2.57}, "Ni5": {"Vzz_1e21_V_per_m2": -1.21, "asymmetry": 0.63, "isotope": "61Ni", "quadrupole_coupling_size_MHz": 4.75, "highest_NQR_line_MHz": 2.53}, "Ni6": {"Vzz_1e21_V_per_m2": -0.99, "asymmetry": 0.72, "isotope": "61Ni", "quadrupole_coupling_size_MHz": 3.9, "highest_NQR_line_MHz": 2.11}, "Ni7": {"Vzz_1e21_V_per_m2": -1.28, "asymmetry": 0.4, "isotope": "61Ni", "quadrupole_coupling_size_MHz": 5.02, "highest_NQR_line_MHz": 2.58}, "Ni8": {"Vzz_1e21_V_per_m2": -1.53, "asymmetry": 0.18, "isotope": "61Ni", "quadrupole_coupling_size_MHz": 5.98, "highest_NQR_line_MHz": 3.01}, "Ge": {"Vzz_1e21_V_per_m2": 5.06, "asymmetry": 0.74, "Vzz_axis": "along a", "isotope": "73Ge", "quadrupole_coupling_size_MHz": 24.0, "highest_NQR_line_MHz": 3.81}, "Si1": {"Vzz_1e21_V_per_m2": -2.11, "asymmetry": 0.87}, "Si2": {"Vzz_1e21_V_per_m2": 1.92, "asymmetry": 0.93}, "Si3": {"Vzz_1e21_V_per_m2": 2.33, "asymmetry": 0.98}, "Si4": {"Vzz_1e21_V_per_m2": -1.93, "asymmetry": 1.0}, "Si5": {"Vzz_1e21_V_per_m2": 2.15, "asymmetry": 0.99}, "Si6": {"Vzz_1e21_V_per_m2": 2.01, "asymmetry": 0.93}, "Si7": {"Vzz_1e21_V_per_m2": 2.34, "asymmetry": 0.89}}}, "structure": {"cell": {"a": 7.595, "b": 7.601, "c": 8.454, "alpha": 114.23, "beta": 114.23, "gamma": 94.96}, "sites": [["Ni", "2i", 0.0291, 0.3311, 0.3689], ["Ni", "2i", 0.0925, 0.2785, 0.8823], ["Ni", "2i", 0.164, 0.9787, 0.6308], ["Ni", "2i", 0.2211, 0.9097, 0.1235], ["Ni", "2i", 0.2841, 0.593, 0.8788], ["Ni", "2i", 0.343, 0.5288, 0.375], ["Ni", "2i", 0.4124, 0.2215, 0.1267], ["Ni", "2i", 0.4712, 0.161, 0.625], ["Ge", "2i", 0.0529, 0.6401, 0.3746], ["Si", "2i", 0.1126, 0.1919, 0.1249], ["Si", "2i", 0.1389, 0.0536, 0.3737], ["Si", "2i", 0.1954, 0.611, 0.1238], ["Si", "2i", 0.3077, 0.8912, 0.8758], ["Si", "2i", 0.3594, 0.4432, 0.6238], ["Si", "2i", 0.3886, 0.3074, 0.8754], ["Si", "2i", 0.447, 0.8625, 0.6262]], "relaxed_in": "r²SCAN", "starting_structure": "an ordered model of a disordered alloy, made by putting other elements into a structure from the Materials Project or the Crystallography Open Database and relaxing it with the learned potential PET-OMat"}, "ground_state": {"method": "r²SCAN", "program": "our DFT code", "energy_above_hull_meV_per_atom": 12, "magnetic_order": "none"}, "notes_on_the_results": {"notes": ["By Löwdin's projections, Ge's p orbital along the axis of Vzz holds 0.93 electrons, and the two across it 1.01 each on average. These counts move charge from anions to cations, so they compare only between sites with like neighbours, and to about 0.03 electron. In our tests an imbalance of under 0.2 electron followed the gradient poorly.", "The gradient at Ni1, Ni2, Ni3, Ni4, Ni5, Ni6, Ni7 and Ni8 is less sure than the known error says. In our repeats of gradients over 0.3 × 10²¹ V/m² that passed our other checks, our DFT code's and VASP's sizes differed by over a quarter at 17 of 48 sites of Ni and 12 of 44 of Ir, against 4% of all others.", "At Ni1, Ni2, Ni3, Ni4, Ni5, Ni6, Ni7, Ni8, Si1, Si2, Si3, Si4, Si5, Si6 and Si7, a coarser mesh of k-points may change the gradient by up to a quarter, or by 0.04 × 10²¹ V/m² where it is small.", "Where the asymmetry is near 1, Vzz's sign and axis say little."]}, "run_times": {"this_property": ["Our DFT code, r²SCAN single point with electric field gradients, 2 runs (32 atoms): 51 s (160 k-points) and 96 s (294 k-points) on 16 vCPUs (AMD EPYC).", "Our DFT code, r²SCAN single point (32 atoms, 294 k-points): 2.3 min on 16 vCPUs (AMD EPYC).", "Together these used 76 vCPU-minutes."]}}